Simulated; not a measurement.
{"formula": "Rh3Te8", "space_group": "R-3", "property": "phonon-limited electrical resistivity", "method": {"name": "Harmonic phonons and their coupling to the electrons by linear response in PBEsol, with spin–orbit coupling, and then the Boltzmann equation, whose result our own script scales to the converged plasma energy", "program": "dft", "known_error": "In our tests on 16 heavy metals it gave 0.6 to 1.3 times the measured resistivities, and typically 0.85 times."}, "notes": ["The mesh of phonons stands for a supercell 13 Å wide. The electrons' smearing of 0.4 eV, with which the phonons were calculated, can hide a weak charge-density wave. For the sums over the Fermi surface, the phonons and their coupling were interpolated onto a much denser mesh.", "The resistivity that is given without an axis is the inverse of the conductivity's mean over directions, the mean free path is a mean too, and the plasma energy a root mean square.", "The mean free path isn't scaled to the converged plasma energy, and its convergence with the mesh for the Fermi surface wasn't checked. With an eighth of the points on the mesh for the Fermi surface, the resistivity comes out within 1%, and the wire's differs by under 1%. The full mesh's density of states is within 3% of the converged one. The phonons' own mesh wasn't refined.", "In our tests on 19 superconductors, which were without spin–orbit coupling, λ in PBEsol missed the value inferred from experiment by a factor of 1.4 on average.", "It's in PBEsol since we don't run r²SCAN's linear response with spin–orbit coupling."], "caution": "Some of these results are doubtful; see the notes after them.", "values": {"resistivity_300K_microohm_cm": 68, "resistivity_by_axis_300K_microohm_cm": {"a": 53, "c": 160}, "resistivity_rise_300K_percent_per_K": 0.35, "resistivity_77K_microohm_cm": 13, "resistivity_of_8nm_wire_along_best_of_three_axes_300K_microohm_cm": 86, "current_weighted_mean_free_path_300K_nm": 6.8, "drude_lifetime_300K_fs": 12, "electronic_thermal_conductivity_by_wiedemann_franz_300K_W_per_m_K": 11, "plasma_energy_eV": 2.5, "plasma_energy_by_axis_eV": {"a": 2.7, "c": 1.8}, "root_mean_square_fermi_speed_1e6_m_per_s": 0.4, "states_of_both_spins_at_fermi_level_per_eV_per_atom": 0.35, "electron_phonon_coupling_lambda": 0.4, "transport_electron_phonon_coupling": 0.43, "phonon_energy_below_which_half_of_the_transport_coupling_lies_meV": 12, "phonon_energy_below_which_half_of_the_resistivity_at_77K_lies_meV": 10}, "structure": {"cell": {"a": 9.197, "c": 11.039}, "sites": [["Rh", "9d", 0.5, 0, 0.5], ["Te", "6c", 0, 0, 0.131], ["Te", "18f", -0.0009, 0.2509, 0.3773]], "relaxed_in": "r²SCAN+rVV10", "starting_structure": "a calculated one from the Materials Project"}, "ground_state": {"method": "r²SCAN+rVV10", "program": "dft", "energy_above_hull_meV_per_atom": 0, "magnetic_order": "none"}, "notes_on_the_results": {"notes": ["The values aren't for the structure given, but for the one to which it relaxes again in PBEsol without dispersion forces or spin–orbit coupling, where its volume is 3.0% smaller.", "In μΩ cm, the resistivity is 1207 times the transport coupling, λ_tr, over the square of the plasma energy in eV, times 0.97 for how fully 300 K excites the phonons, and times 0.83 for the rest: the current favours the states that scatter least, and the bands change within kT of the Fermi level. The rise with temperature and the value at 77 K are by Ziman's formula, which at 77 K lay 10 to 80% above the full Boltzmann equation in our tests.", "The wire is a square one along a, the best of three directions at right angles, whose walls scatter every electron diffusely. Wires in other directions may differ: in our two tests on cubic metals, they gave up to 7% more in NiAl, and about twice as much in ReO₃."]}, "run_times": {"this_property": ["PBEsol single point (11 atoms, 32 k-points): 4 s on 4 vCPUs (AMD EPYC 9R45).", "PBEsol single point (11 atoms, 432 k-points): 9 s on 16 vCPUs (Intel Xeon).", "PBEsol relaxation (11 atoms, 128 k-points, 7 steps): 18 s on 16 vCPUs (Intel Xeon).", "PBEsol+SOC DFPT electron–phonon coupling with its ground state, Boltzmann resistivity and Eliashberg equations (11 atoms, 6×6×6 k-mesh, 2×2×2 q-mesh, 14×14×14 fine k- and q-mesh): 55 min on 60 vCPUs (Intel Xeon).", "Together these used 55 vCPU-hours."]}}